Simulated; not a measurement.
{"property": "core-level binding energies and their shifts (XPS)", "surface": "bare Cu(111)", "species": "AlCl (aluminium monochloride), adsorbed whole. Its Al is bonded to 3 Cu of the surface, in a hollow with no atom of the next layer beneath it.", "structure_from": "r²SCAN+rVV10 in our DFT code relaxed it, after a search with a learned potential. It's the lowest structure found in which the adsorbate stays whole, and its reactions, which may lead lower, weren't searched for. In that functional it lies at -2.66 eV from the clean slab and the free adsorbate.", "series": ["Core levels after adsorption of AlCl on the metals, nitrides and oxides that meet in selective deposition, changing the surface"], "slab": "The slab was cut from the bulk crystal, with 4 atomic layers. The lowest 2 are held at the bulk's places. Here its cell has 64 Cu, Al and Cl in all, on 0.88 nm², which makes 1.14 of the added species per nm².", "definition": "A binding energy is the energy that takes one electron out of that atom's core shell, with the other electrons relaxed and the nuclei held, as in the main line of an X-ray photoelectron spectrum (XPS). It counts from the Fermi level. For a shift from a gas, the clean face's work function is added. A shift is this line less the other, so that a positive one is a higher binding energy. Its initial-state part is the change in the depth of the shell's Kohn–Sham level without a hole, and its final-state part is the rest, which is negative where the hole is better screened. Satellites, multiplets and vibrations are left out.", "method": "Plane-wave PAW DFT in VASP 6.6.1, in r²SCAN, RPBE and PBEsol, all on that one structure, with a cutoff of 450 eV, real-space projectors, Gaussian smearing of 0.15 eV, a shifted 4×4 mesh, and the Coulomb kernel cut off across the vacuum. The PAW files are Cu, Al_GW and Cl_GW. Each energy is the difference of two self-consistent total energies, with and without the hole (ΔSCF). The hole is spherical and has no spin, and the rest of the core is frozen. The runs have no spin. The electron goes to the Fermi level. Our own classical correction, for a charge and its mirror image with the calculated dipole, takes out the repulsion of the hole's periodic images. Charges are Bader's, from critic2, and count the hole's own. They're only a rough guide to a shift, since a hole makes its atom's basin swell, and the border between two atoms of one element moves easily. So a species' gain of Bader electrons overstates what the hole draws from the slab, most of all where its atom is bonded to the surface. A bond here is a distance within about 0.4 Å of the sum of two covalent radii.", "scale": "The calculation gives only differences, so each functional is made to match one measured line of each element, which no shift depends on: Al 2p3/2 at 72.7 eV from the Fermi level in aluminium (as given by Preobrajenski et al., 2021); Cl 2p3/2 at 207.39 eV in HCl gas (as given by Beach, 1985); Cu 2p3/2 at 932.7 eV from the Fermi level in copper (as given by the X-Ray Data Booklet).", "known_errors": "Our lab check was on faces of metals, clean and with atoms or small molecules. r²SCAN missed 19 measured shifts of the substrate's own top atoms by 0.07 eV on average, or 20% of their mean size (RPBE by 0.06 eV and PBEsol by 0.06 eV), and by 0.1 at most, and had the right sign in 15 of the 15 of 0.2 eV or more. It missed 34 binding energies by 0.20 eV on average, or 0.05% (RPBE by 0.26 eV and PBEsol by 0.27 eV), and by 0.7 at most. In a change of those from one species or surface to another it missed by 0.29 eV, or 23% of the changes' mean size. That met our own marks. It had no case like this one, with such a species on this sort of substrate, so these values' errors may be larger. The scale of Al is set in a metallic crystal, and carries over to other materials less well. On such scales r²SCAN's binding energies of gases were off from measurements by -0.1 to +0.1 eV for Sn, -1.2 to -0.3 eV for Ti, -1.1 to -0.3 eV for Cr, +0.3 to +0.4 eV for Fe and +0.2 to +0.9 eV for Co (at most 0.3%), and no other element was tested. A distance between such a line and another element's has that error too, and shifts between like compounds should be surer. On the molecules by which we chose the PAW files, r²SCAN's shifts differed on average from those of all-electron PySCF, whose whole core relaxes, by 0.15 eV for Al (6%; 6 molecules; 0.09 eV in the final-state part alone), 0.09 eV for Cl (3%; 7 molecules; 0.03 eV in the final-state part alone) and 0.09 eV for Cu (16%; 3 molecules; 0.10 eV in the final-state part alone). In tests on Al, Cu or Ru, a line moved by 0.02 eV on average and 0.07 at most with the holes twice as far apart, at the same coverage (6 holes, in PBEsol); by 0.01 eV on average and 0.02 at most with a finer k-mesh (6 holes, in PBEsol); by 0.04 eV on average and 0.14 at most with a cutoff of 600 eV and exact projectors (6 holes, in r²SCAN). At the top of a tall species the holes' distance moved one by 0.11 eV. No thicker slab of a metal was tested. No shift of a surface species from a free molecule was checked against measurements, and such a one also has the error of the face's vacuum level. The lines are for this coverage, and include the field of the species in the other cells. In three PBEsol tests outside metals, a quarter of the coverage moved a line by 0.14 to 0.37 eV, or 14 to 27% of the species' change to the vacuum level. A line also depends on its structure: bonds 0.02 Å shorter moved one molecule's Hf 4f by 0.22 eV.", "substrate": {"about": "Its own lines are of a hole in a supercell of 64 atoms of the bulk crystal, at the slab's calculated lattice. The scales' crystals have lattices of their own, so even a pure metal's line can differ a little from the one that sets its scale.", "binding_energy_eV": {"Cu 2p3/2": {"r²SCAN": 932.8, "RPBE": 932.81, "PBEsol": 932.81}}, "clean_face's_work_function_eV": {"r²SCAN": 4.85, "RPBE": 4.61, "PBEsol": 4.92}, "work_function_with_the_species_in_r²SCAN_eV": 5.09}, "lines": [{"line": "Al 2p3/2", "atom": "Al1", "which_is": "Al in AlCl, bonded to Cl, and to 3 Cu of the surface", "atoms_like_it_with_itself": 1, "bond_lengths_ang": {"Cl": [2.08], "surface Cu": [2.39, 2.39, 2.4]}, "height_over_the_clean_face's_outermost_heavy_atom_ang": 1.9, "binding_energy_eV": {"r²SCAN": 73.28, "RPBE": 73.3, "PBEsol": 73.33}, "shifts": [{"from": "free AlCl's Al bonded to Cl", "eV": {"r²SCAN": -3.78, "RPBE": -3.92, "PBEsol": -3.7}, "initial-state_part_in_r²SCAN_eV": 0.47, "final-state_part_in_r²SCAN_eV": -4.25}], "in_r²SCAN": {"bader_charge_without_and_with_the_hole_e": [1.69, 0.78], "species'_gain_of_bader_electrons_with_the_hole": 1.79, "correction_for_the_hole's_images_already_included_eV": 0.0}}, {"line": "Cl 2p3/2", "atom": "Cl2", "which_is": "Cl in AlCl, bonded to Al", "atoms_like_it_with_itself": 1, "bond_lengths_ang": {"Al": [2.08]}, "height_over_the_clean_face's_outermost_heavy_atom_ang": 4.0, "binding_energy_eV": {"r²SCAN": 199.06, "RPBE": 199.1, "PBEsol": 199.05}, "shifts": [{"from": "free AlCl's Cl bonded to Al", "eV": {"r²SCAN": -1.53, "RPBE": -1.68, "PBEsol": -1.5}, "initial-state_part_in_r²SCAN_eV": 0.49, "final-state_part_in_r²SCAN_eV": -2.02}], "in_r²SCAN": {"bader_charge_without_and_with_the_hole_e": [-0.8, -0.08], "species'_gain_of_bader_electrons_with_the_hole": 0.83, "correction_for_the_hole's_images_already_included_eV": -0.19}}, {"line": "Cu 2p3/2", "atom": "Cu3", "which_is": "surface Cu bonded to 9 Cu, and to Al of the species", "atoms_like_it_with_itself": 3, "bond_lengths_ang": {"Cu": "2.48 to 2.57", "species Al": [2.39]}, "height_over_the_clean_face's_outermost_heavy_atom_ang": 0.0, "binding_energy_eV": {"r²SCAN": 933.01, "RPBE": 933.01, "PBEsol": 933.01}, "shifts": [{"from": "the substrate's own line", "eV": {"r²SCAN": 0.2, "RPBE": 0.2, "PBEsol": 0.2}, "initial-state_part_in_r²SCAN_eV": 0.23, "final-state_part_in_r²SCAN_eV": -0.03}], "in_r²SCAN": {"bader_charge_without_and_with_the_hole_e": [-0.33, 0.2], "correction_for_the_hole's_images_already_included_eV": 0.0}}], "agreement_of_the_functionals": {"shifts_whose_sign_they_agree_on": 3, "shifts_whose_sign_they_disagree_on": 0, "their_mean_span": "0.14 eV, or 7% of the shifts' mean size"}, "clean_face's_top_atoms'_binding_energies_in_r²SCAN_eV": ["Cu bonded to 9 Cu, 0.0 Å deep: 932.48", "Cu bonded to 12 Cu, 2.0 Å deep: 932.77"], "structure": {"about": "In Å, with z along the outward normal. The atoms with lines are numbered, and the rest of the species and the slab's nearest atoms follow.", "cell_ang": [[10.07, 0.0, 0.0], [-5.035, 8.721, 0.0], [0.0, 0.0, 21.0]], "atoms": ["Al1 0.00 0.00 0.00", "Cl2 0.01 0.00 2.08", "Cu3 -0.03 -1.47 -1.89", "Cu 1.26 0.76 -1.89", "Cu -1.30 0.75 -1.88", "Cu -0.02 -2.90 -3.91", "Cu -1.28 -0.72 -3.92", "Cu -1.29 -3.63 -1.86", "Cu 1.23 -3.62 -1.87", "Cu 2.48 -1.43 -1.84", "Cu -2.53 -1.44 -1.84", "Cu 1.24 -0.72 -3.93", "Cu -0.02 2.91 -1.84", "Cu -2.53 -2.89 -3.90", "Cu 2.50 -2.89 -3.89", "Cu -0.02 1.46 -3.92"]}, "run_times": ["the ground state of a slab in VASP, in PBEsol and then RPBE and then r²SCAN (66 atoms): 1,412 s on 16 vCPUs (AMD EPYC).", "a core hole of a slab in VASP, in PBEsol and then RPBE and then r²SCAN, 3 runs (66 atoms): 1,652 to 1,867 s each on 16 vCPUs (AMD EPYC, Intel Xeon)."]}